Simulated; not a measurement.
{"formula": "Li3Ni2CoO6", "space_group": "C2/m", "property": "band gap", "method": {"name": "HSE06, without phonons or spin–orbit coupling", "program": "dft", "known_error": "In our tests on 44 magnetic insulators of 3d metals, HSE06 missed the measured gap, mostly an edge of absorption, by 0.7 eV on average, and was usually too wide."}, "notes": ["Whether the gap is direct is judged in the zone of the magnetic cell, which is twice as large as the crystal's primitive cell and folds its bands.", "If this gap lies between the filled and the empty d levels of Co, HSE06 may overstate it, since in pyrite it sets such levels over 1 eV farther apart than GW does (Zhang and Jiang, 2021, Front. Chem. 9, 747972).", "HSE06 can hold up moments and open a false gap in a compound that is really a metal, as many with one d electron or a mixed valence are.", "The remaining notes are on the crystal's structure and ground state.", "r²SCAN+U can choose the wrong magnetic order, or give one to a crystal that really has none."], "structure": {"cell": {"a": 12.913, "b": 2.787, "c": 5.667, "beta": 103.15}, "sites": [["Li", "2a", 0, 0, 0], ["Li", "4i", 0.3411, 0, 0.6745], ["Ni", "4i", 0.3368, 0, 0.1644], ["Co", "2c", 0, 0, 0.5], ["O", "4i", 0.1536, 0, 0.6019], ["O", "4i", 0.1693, 0, 0.066], ["O", "4i", 0.4986, 0, 0.7296]], "relaxed_in": "r²SCAN+U (U = 2.4 eV on Ni and 2.3 eV on Co)", "starting_structure": "a calculated one from the Materials Project"}, "values": {"band_gap_eV": 1.94, "gap_type": "indirect", "least_direct_gap_eV": 2.19, "sizes_of_the_largest_moments_within_atomic_spheres_μB": {"Ni": 0.88, "O": 0.12}}, "ground_state": {"method": "r²SCAN+U", "program": "dft", "energy_above_hull_meV_per_atom": 14, "band_gap_eV": 0.39, "magnetic_order": "antiferromagnetic"}, "run_times": {"this_property": ["HSE06 single point with band energies (24 atoms, 40 k-points, bands at 6 k-points, spin-polarised): 47 s on 16 vCPUs (Intel Xeon)."]}}